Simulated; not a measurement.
{"formula": "WMo2Se6", "space_group": "P-6m2", "property": "refractive index and optical absorption", "method": {"name": "r²SCAN+rVV10 by independent particles, moved to HSE06's gap, without excitons, local fields, phonons or spin–orbit coupling", "program": "dft", "known_error": "In our tests on 54 crystals with direct gaps over 1.2 eV, it missed the refractive index measured below the gap by 3% on average, while Abbe numbers were about a quarter too high, and absorption near the edge was often only half the measured."}, "notes": ["Local fields would lower the index and the absorption most for light polarised perpendicular to its layers. In our tests on four layered semiconductors, that index less the one within the layers was 0.2 to 0.6 too high, so a large birefringence may be half the real one, and a small one many times too small or of the wrong sign. If p, d or f levels of W form a band edge, spin–orbit coupling mixes them, which can brighten a weak or forbidden transition, though not one that parity forbids, and can shrink the spread between polarisations.", "The onsets share the error of HSE06's gap. In our tests on 150 semiconductors to which it gave 1 to 4 eV, HSE06 missed the measured gap by 0.3 eV on average, and was up to about 1 eV too narrow in ionic ones."], "caution": "Some of these results are doubtful; see the notes after them.", "structure": {"cell": {"a": 3.303, "c": 20.28}, "sites": [["W", "1a", 0, 0, 0], ["Mo", "2h", "1/3", "2/3", 0.3235], ["Se", "2g", 0, 0, 0.2417], ["Se", "2g", 0, 0, 0.4052], ["Se", "2h", "1/3", "2/3", 0.0821]], "relaxed_in": "r²SCAN+rVV10", "starting_structure": "a calculated one from the Alexandria database"}, "values": {"refractive_index_at_long_wavelengths": 3.49, "electronic_permittivity": 12.1, "refractive_index_at_589_nm": 4.21, "refractive_index_at_589_nm_by_polarisation": {"across c": 4.63, "along c": 3.25}, "birefringence_at_long_wavelengths": 0.751, "birefringence_at_589_nm": 1.383, "abbe_number": null, "onset_of_direct_absorption_at_1_per_μm_eV": 1.87, "onset_above_band_gap_eV": 0.39, "onset_of_direct_absorption_at_10_per_μm_eV": 2.0, "direct_absorption_at_589_nm_per_μm": 13, "efficiency_of_an_ideal_solar_cell_0.5_μm_thick_by_direct_absorption_percent": 21.0}, "ground_state": {"method": "r²SCAN+rVV10", "program": "dft", "energy_above_hull_meV_per_atom": 9, "magnetic_order": "none"}, "notes_on_the_results": {"notes": ["Every transition is moved up by 0.32 eV, which makes the least direct gap 1.70 eV, as in HSE06. The band gap in HSE06 is 1.48 eV, and without phonons nothing is absorbed between the two.", "The transition across r²SCAN+rVV10's least direct gap, at H, is weak: its Kane energy 2|p|²/m is 0.26 eV, as a mean over polarisations (0.38 across c and 0.00 along c). That is summed over the 2 transitions within about 0.03 eV of the lowest. The first transition at that point whose mean Kane energy is 1 eV or more lies 0.22 eV higher.", "Some polarisation reaches 1 per μm at 1.86 eV, and at 2.56 eV all of them do, a spread of 0.70 eV. By axis, it is first reached at 1.86 eV across c and 2.56 eV along c.", "Up to 9 eV, the mean ε₂, smoothed, has peaks of 15 at 2.9 eV, 17 at 3.4 eV and 14 at 5.1 eV.", "Light of 589 nm lies above the direct gap, so the index there is the real part of a complex one, which we haven't tested and which can change fast with the wavelength. The mean index rises by 0.2868 from 656 to 486 nm, for an Abbe number of 11.2, which doesn't count, since the crystal absorbs at or near those wavelengths.", "Sunlight (AM1.5G) offers 29.9 mA/cm² above the band gap of 1.48 eV, of which a film 500 nm thick on a mirror, with no reflection at its front, absorbs 19.5 by direct transitions. With only the radiative loss of a perfect absorber with that gap, a film's efficiency would be 21.0%.", "Spin–orbit coupling, which is left out, narrows the least direct gap by 0.32 eV, and may move the onsets by as much. A solar cell's efficiency could be far from this one.", "The remaining notes are on the crystal's structure and ground state.", "At its size, the gap in r²SCAN+rVV10 is typically 20 to 40% too narrow, by our tests, and can be under half the real one."]}, "run_times": {"this_property": ["HSE06 single point with band energies (9 atoms, 128 k-points, bands at 3 k-points): 48 s on 16 vCPUs (AMD EPYC).", "r²SCAN+rVV10 single point with independent-particle optics, 2 runs (9 atoms, 162 k-points): 34 s (1 k-point for the optics, 29 empty bands) and 6.4 min (52 empty bands) on 4 vCPUs (AMD EPYC).", "Together these used 41 vCPU-minutes."]}}